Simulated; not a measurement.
{"formula": "Cu3Ti(PO4)4", "space_group": "Pm", "property": "altermagnetism and spin splitting", "method": {"name": "r²SCAN", "program": "dft", "known_error": "Its classing of a given order agreed with a second analysis for all 137 antiferromagnets in our tests, so it is as sure as the calculated order and structure."}, "notes": ["In the calculated order, spins are parallel out to 5.03 Å, and opposed in all of the Cu2–Cu2 pairs at 5.96 Å and in all at 7.80 Å. An element's sites are numbered as they come in the structure. The real crystal's pattern can be another.", "The remaining notes are on the crystal's structure and ground state.", "r²SCAN can choose the wrong magnetic order, or give one to a crystal that really has none."], "caution": "The crystal's structure or ground state is in some doubt; see the notes after the results.", "structure": {"cell": {"a": 5.028, "b": 5.958, "c": 9.848, "beta": 91.3}, "sites": [["Cu", "1a", 0, 0, 0], ["Cu", "1a", 0.2621, 0, 0.4893], ["Cu", "1b", 0.5032, 0.5, 0.8809], ["Ti", "1b", 0.8541, 0.5, 0.4059], ["P", "1a", 0.436, 0, 0.8011], ["P", "1a", 0.8276, 0, 0.292], ["P", "1b", 0.3029, 0.5, 0.583], ["P", "1b", 0.9503, 0.5, 0.0775], ["O", "1a", 0.1285, 0, 0.3124], ["O", "1a", 0.1364, 0, 0.829], ["O", "1a", 0.4683, 0, 0.648], ["O", "1a", 0.7641, 0, 0.1388], ["O", "1b", 0.2683, 0.5, 0.7355], ["O", "1b", 0.5942, 0.5, 0.5475], ["O", "1b", 0.6481, 0.5, 0.0543], ["O", "1b", 1.0004, 0.5, 0.2338], ["O", "2c", 0.0916, 0.2991, 0.0141], ["O", "2c", 0.1385, 0.3088, 0.5122], ["O", "2c", 0.585, 0.1999, 0.8678], ["O", "2c", 0.6992, 0.2085, 0.36]], "relaxed_in": "r²SCAN", "starting_structure": "a calculated one from the Materials Project"}, "values": {"is_altermagnet": false, "largest_spin_moment_within_a_sphere_μB": 0.63}, "ground_state": {"method": "r²SCAN", "program": "dft", "energy_above_hull_meV_per_atom": 75, "magnetic_order": "antiferromagnetic"}, "notes_on_the_results": {"notes": ["It isn't an altermagnet, since a translation takes one spin's atoms to the other's, which makes the two spins' bands the same at every k-point. None of the orders that were searched is one.", "The remaining notes are on the crystal's structure and ground state.", "Without a U, the gap in r²SCAN of a compound with moments on an open d shell can be several times too narrow."]}}